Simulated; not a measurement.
{"formula": "CaHgGa2Br8", "space_group": "R-3", "property": "refractive index and optical absorption", "method": {"name": "r²SCAN+rVV10 by independent particles, moved to HSE06's gap, without excitons, local fields, phonons or spin–orbit coupling", "program": "dft", "known_error": "In our tests on 54 crystals with direct gaps over 1.2 eV, it missed the refractive index measured below the gap by 3% on average, while Abbe numbers were about a quarter too high, and absorption near the edge was often only half the measured."}, "notes": ["If p, d or f levels of Hg form a band edge, spin–orbit coupling mixes them, which can brighten a weak or forbidden transition, though not one that parity forbids.", "The onsets share the error of HSE06's gap. In our tests on 31 oxides and halides of Zn, Cd, Ga, In, Ge, Sn or Sb, HSE06's gap was nearly always narrower than the measured one, by 0.55 eV on average.", "Coordinates of k are in the reciprocal axes of the conventional cell.", "The remaining notes are on the crystal's structure and ground state.", "The gap of a halide in r²SCAN+rVV10 is typically 25 to 35% too narrow, by our tests."], "caution": "The crystal's structure or ground state is in some doubt; see the notes after the results.", "structure": {"cell": {"a": 6.753, "c": 28.835}, "sites": [["Ca", "3a", 0, 0, 0], ["Hg", "3b", 0, 0, 0.5], ["Ga", "6c", 0, 0, 0.245], ["Br", "6c", 0, 0, 0.1665], ["Br", "18f", -0.003, 0.3496, 0.9419]], "relaxed_in": "r²SCAN+rVV10", "starting_structure": "a calculated one from the Alexandria database"}, "values": {"refractive_index_at_long_wavelengths": 1.92, "electronic_permittivity": 3.7, "refractive_index_at_589_nm": 1.98, "refractive_index_at_589_nm_by_polarisation": {"across c": 1.97, "along c": 2.0}, "birefringence_at_long_wavelengths": 0.028, "birefringence_at_589_nm": 0.034, "abbe_number": 21, "onset_of_direct_absorption_at_1_per_μm_eV": 3.03, "onset_above_band_gap_eV": 0.15, "onset_of_direct_absorption_at_10_per_μm_eV": 4.91, "direct_absorption_at_589_nm_per_μm": 0, "efficiency_of_an_ideal_solar_cell_0.5_μm_thick_by_direct_absorption_percent": 2.7}, "ground_state": {"method": "r²SCAN+rVV10", "program": "dft", "energy_above_hull_meV_per_atom": 45, "magnetic_order": "none"}, "notes_on_the_results": {"notes": ["Every transition is moved up by 0.53 eV, which makes the least direct gap 2.99 eV, as in HSE06. The band gap in HSE06 is 2.88 eV, and without phonons nothing is absorbed between the two.", "The transition across r²SCAN+rVV10's least direct gap, at the zone-boundary point k = (0, 0.5, 1), is forbidden or nearly so: its Kane energy 2|p|²/m is under 0.01 eV. The first transition at that point whose mean Kane energy is 1 eV or more lies 2.82 eV higher.", "The polarisations' onsets lie close together: their spread, from where one reaches 1 per μm to where all do, is 0.04 eV.", "Up to 10 eV, the mean ε₂, smoothed by 0.1 eV, has peaks of 0.28 at 3.4 eV, 3.2 at 5.5 eV, 6.7 at 7.1 eV and 4.2 at 8.9 eV.", "Sunlight (AM1.5G) offers 2.6 mA/cm² above the band gap of 2.88 eV, of which a film 500 nm thick on a mirror, with no reflection at its front, absorbs 1.2 by direct transitions. With only the radiative loss of a perfect absorber with that gap, a film's efficiency would be 2.7%.", "The remaining notes are on the crystal's structure and ground state.", "The crystal's relaxation moved far from the starting structure.", "The crystal's strongest bonds, judged by their lengths, formed layers before its relaxation, and now form a three-dimensional network."]}, "run_times": {"this_property": ["HSE06 single point with band energies (12 atoms, 32 k-points, bands at 1 k-point): 32 s on 16 vCPUs (Intel Xeon).", "r²SCAN+rVV10 single point with independent-particle optics (12 atoms, 49 k-points, 128 bands, k·p interpolation between the k-points): 54 s on 4 vCPUs (Intel Xeon).", "r²SCAN+rVV10 single point with independent-particle optics (12 atoms, 49 k-points, 1 k-point for the optics, 29 empty bands): 41 s on 4 vCPUs (Intel Xeon).", "Together these used 15 vCPU-minutes."]}}